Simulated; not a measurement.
{"formula": "Rb2ThTeO6", "space_group": "Fm-3m", "property": "Bader charges", "method": {"name": "r²SCAN, with Bader's analysis of the density", "program": "our DFT code", "known_error": "In our tests on over 100 crystals, our DFT code's and VASP's mean charges of an element differed by 0.01 e in the median, and by about 0.3 e at most, in perchlorates, where our DFT code's match a calculation with all the electrons."}, "notes": ["A Bader charge is not an oxidation state: in a salt it's usually smaller, and in an alloy it also counts how the atoms share the space.", "Our own script averages the atoms' charges, and gives any maximum of the density on a bond between two like atoms of a non-metal or metalloid to those atoms.", "The values leave out spin–orbit coupling.", "The remaining notes are on the crystal's structure and ground state.", "The gap in r²SCAN is typically 20 to 30% too narrow, by our tests."], "values": {"mean_charges_e": {"Rb": 0.84, "Th": 2.78, "Te": 3.42, "O": -1.31}, "mean_basin_volumes_Å3": {"Rb": 21.3, "Th": 17.7, "Te": 8.6, "O": 14.2}}, "structure": {"cell": {"a": 8.504}, "sites": [["Rb", "8c", 0.25, 0.25, 0.25], ["Th", "4a", 0, 0, 0], ["Te", "4b", 0.5, 0.5, 0.5], ["O", "24e", 0.2713, 0, 0]], "relaxed_in": "r²SCAN", "starting_structure": "a calculated one from the Alexandria database"}, "ground_state": {"method": "r²SCAN", "program": "our DFT code", "energy_above_hull_meV_per_atom": 0, "magnetic_order": "none"}, "run_times": {"this_property": ["Our DFT code, r²SCAN single point with Bader charges (10 atoms, 6×6×6 k-mesh): 13 s on 4 vCPUs (AMD EPYC)."]}}